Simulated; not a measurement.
{"formula": "Zr3Ag4Zn2", "space_group": "Cccm", "property": "orbital make-up of the electronic states", "method": {"name": "r²SCAN, with Löwdin's projections of the states", "program": "our DFT code", "known_error": "In our tests on 61 crystals, our DFT code and VASP agreed within 0.05 eV on a centre and 1 point on a share nine times in ten, but another choice of orbitals often changes a share by 10 to 60% of itself, and typically moves a centre by 0.1 eV, or by 0.3 for an early metal's d and 0.7 for a metal's p."}, "notes": ["Our DFT code projects the states on free atoms' orbitals, made orthogonal by Löwdin's method, and our own script averages over energy, so counts and shares are approximate.", "A shell's centre is the mean energy of the middle 80% of its filled states, over all its element's atoms, and its marks are the means around their 10% and 90% points. Its count includes its share of the bonds, so a formally empty shell has one too.", "In our tests against measurement (in arXiv:1505.05245 and arXiv:2007.11150), r²SCAN put the d states of Zn and Cd 1.6 to 3.2 eV too high.", "Energies are from the Fermi level, and states are counted down to −12 eV, or −17 for Zr 4d and Zn 3d. A shell may have gaps between its marks, so its centre is a mean and needn't be a level. Weight in a distant band can pull a mark far out, and the centre too.", "Densities of states are of both spins, and are converged to about 5%, except beside narrow peaks and in dips. Those at the Fermi level are averaged over about 0.1 eV, so beside a steep edge they take in its tail.", "The rest of the states lies in shells that aren't named, such as most elements' outer s, or in no orbital, as between the atoms. Most metals' empty p shells aren't projected on, so their neighbours' counts and shares take in part of that weight."], "values": {"filled_shells": {"Zr 4d": {"electrons_per_atom": 3.4, "centre_eV": -1.89, "lower_mark_eV": -5.6, "upper_mark_eV": -0.4}, "Ag 4d": {"electrons_per_atom": 9.7, "centre_eV": -5.42, "lower_mark_eV": -6.4, "upper_mark_eV": -4.3}, "Zn 3d": {"electrons_per_atom": 10.0, "centre_eV": -7.55, "lower_mark_eV": -7.8, "upper_mark_eV": -7.0}}, "states_at_the_fermi_level_per_eV_per_atom": 0.33, "mean_states_per_eV_per_atom_in_ranges_from_the_fermi_level": {"−1.5 to 0 eV": 0.6, "−0.3 to 0 eV": 0.3, "0 to 0.3 eV": 0.41, "0 to 1.5 eV": 0.64}, "shares_at_the_fermi_level_percent": {"Zr 4d": 69, "Ag 4d": 5, "the rest": 25}, "states_at_the_fermi_level_per_eV_per_atom_of_its_element": {"Zr 4d": 0.69, "Ag 4d": 0.037, "Zn 3d": 0.007}}, "structure": {"cell": {"a": 8.111, "b": 14.082, "c": 5.641}, "sites": [["Zr", "4a", 0, 0, 0.25], ["Zr", "8h", 0, 0.3344, 0.25], ["Ag", "8l", 0.1591, 0.1668, 0], ["Ag", "8l", 0.1707, 0.5039, 0], ["Zn", "8l", 0.17, 0.8294, 0]], "relaxed_in": "r²SCAN", "starting_structure": "a calculated one from the Alexandria database"}, "ground_state": {"method": "r²SCAN", "program": "our DFT code", "energy_above_hull_meV_per_atom": 24, "magnetic_order": "none"}, "notes_on_the_results": {"notes": ["Within 1.5 eV of the Fermi level the density of states, per eV and atom and averaged over about 0.1 eV, is highest (1.18) at +1.40 eV. Within 1.5 eV of the Fermi level it is lowest (0.29) at −0.10 eV."]}, "run_times": {"this_property": ["Our DFT code, r²SCAN single point with density of states (18 atoms, 175 k-points, 1,200-point k-mesh for the density of states): 62 s on 16 vCPUs (AMD EPYC)."]}}